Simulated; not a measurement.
{"formula": "Ge3SeS2", "space_group": "P2_1/m", "property": "point defect", "of": {"defect": "Tb on Ge's site", "site": ["Ge", "2e", 0.1215, 0.25, 0.1519]}, "method": {"name": "HSE06 supercell at one k-point, with the atoms held where r²SCAN+rVV10 left them after a search in PBEsol, and corrected for its size, with the 4f electrons of Tb held in the core, as many as Tb³⁺ has", "program": "VASP 6.6.1, with our DFT code for the band gap and the permittivities, and pydefect 0.10.1 for the correction", "known_error": "This sort of defect wasn't checked systematically, but donors' levels deeper than 0.1 eV were 0.3 eV from measured ones on average, and anion vacancies' 0.5 eV; any level at which the 4f shell of Tb gains or loses an electron is missing, and so is any charge that needs one."}, "notes": ["Charges from +1 to −1 were calculated, in a supercell of 72 atoms whose images lie 11.6 Å apart. There, at one mean-value k-point, away from Γ, VASP relaxed 13 defect structures with PBEsol, and then, with r²SCAN+rVV10, the best at each charge that the defect held. A relaxation stops, often at its first step in the second functional, once it is predicted to gain under 4 meV more in the first or 8 meV in the second, and that gain is counted. One that runs out of steps may have up to 50 meV left. The size correction (after Kumagai and Oba) uses a static permittivity of 18 to 32 by axis. Of three sites it is on the one that is lowest at a charge of +1, by 0.05 and 0.14 eV in PBEsol. Its other charges were started only there, and on another site its levels may differ.", "This Tb has its usual valence at a charge of +1, so at −1 the last electrons may be trapped on the host's atoms beside it. Only the nearest neighbours are listed, so longer bonds may be left out."], "caution": "Some of these results are doubtful; see the notes after them.", "structure": {"cell": {"a": 5.785, "b": 3.664, "c": 12.435, "beta": 98.87}, "sites": [["Ge", "2e", 0.1215, 0.25, 0.1519], ["Ge", "2e", 0.255, 0.25, 0.4931], ["Ge", "2e", 0.3393, 0.25, 0.8312], ["Se", "2e", 0.5227, 0.25, 0.2841], ["S", "2e", 0.7333, 0.25, 0.9491], ["S", "2e", 0.9478, 0.25, 0.6117]], "relaxed_in": "r²SCAN+rVV10", "starting_structure": "a calculated one from the Alexandria database"}, "values": {"host_band_gap_eV": 0.9, "stable_charges": [1, -1], "further_charges_may_be_stable": true, "transition_levels": [{"charges": "+1/-1", "above_valence_band_eV": 0.84, "below_conduction_band_eV": 0.06}]}, "ground_state": {"method": "r²SCAN+rVV10", "program": "our DFT code", "energy_above_hull_meV_per_atom": 64, "magnetic_order": "none"}, "notes_on_the_results": {"notes": ["VASP then ran HSE06 on two of the defect's structures and on the perfect cell, with the atoms held. Those are the states that were stable in r²SCAN or might become so, and the hybrid hasn't tested any other charge. The valence-band top is the perfect cell's highest level, moved by r²SCAN's step from its k-point to the true top, and the gap of 0.9 eV is HSE06's by our DFT code.", "As the Fermi level rises through the gap, the defect's charge goes from +1 to −1. (+1/−1) lies 0.84 eV above the valence-band top and 0.06 eV below the conduction-band bottom. It takes more than one electron at once, but there the charge 0 lies 0.05 eV higher by a hydrogen-like estimate, so near that a negative U isn't shown.", "Counting from the valence-band top, the study from r²SCAN+rVV10's energies, in the same gap, has (+1/−1) at 0.76 eV.", "At a charge of +1, it has 5 S at 2.78 to 3.13 Å, 2 Se at 2.92 to 3.35 Å and 2 Ge at 3.02 Å, where Ge had 3 S at 2.44 to 3.11 Å and 1 Se at 2.63 Å, and lies 0.7 Å off the site. At a charge of −1, it has 5 S at 2.81 to 3.06 Å, 2 Se at 2.98 to 3.12 Å and 2 Ge at 3.01 to 3.12 Å, where Ge had 3 S at 2.44 to 3.11 Å, 1 Se at 2.63 Å and 1 Ge at 3.27 Å, and lies 0.8 Å off the site, and one Ge atom has moved 0.8 Å off its site.", "The 4f electrons of Tb are held in the core, so any band edge, level or trapping that they would bring is left out. At a charge of −1 the extra electrons spread widely from each of the search's usual starting structures that settled in PBEsol, whose conduction band lies too low. So four distorted starting structures were relaxed again at a k-point where that band lies 0.12 eV higher. The lowest structure that kept those electrons localised was relaxed in r²SCAN+rVV10 at the usual k-point, and kept them there too.", "The level (+1/−1) lies so near the conduction-band bottom that the charge −1 may not be stable.", "The remaining notes are on the crystal's structure and ground state.", "At its size, the gap in r²SCAN+rVV10 is typically 20 to 40% too narrow, by our tests, and can be under half the real one."]}, "run_times": {"this_property": ["Our DFT code, r²SCAN single point, 2 runs (12 atoms): 9 s (40 k-points) and 20 s (144 k-points) on 4 vCPUs (AMD EPYC).", "Our DFT code, r²SCAN single point with band energies (12 atoms, 100 k-points, bands at 148 k-points): 15 s on 16 vCPUs (AMD EPYC).", "Our DFT code, r²SCAN single point with band energies, 2 runs (12 atoms, 100 k-points): 17 s (bands at 22 k-points) and 17 s (bands at 30 k-points) on 4 vCPUs (AMD EPYC).", "Our DFT code, HSE06 single point with band energies (12 atoms, 70 k-points, bands at 6 k-points): 3.4 min on 16 vCPUs (AMD EPYC).", "Our DFT code, r²SCAN single point with band energies (12 atoms, 70 k-points, bands at 4 k-points): 19 s on 4 vCPUs (AMD EPYC).", "Our DFT code, r²SCAN DFPT Γ-point phonons, permittivity and Born charges with their ground state (12 atoms, 100 k-points, further k-points of its own for the field's response): 1.7 min on 16 vCPUs (AMD EPYC).", "pydefect, finite-size charge corrections, 15 runs: 2 to 4 s each on 4 vCPUs, summing to 41 s.", "Its runs, timed or not, include those on the perfect crystal, and the semilocal search for the defect's structures."]}}